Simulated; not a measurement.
{"formula": "Sc5Mg4Hf", "space_group": "P4/mmm", "property": "electric field gradients and quadrupole couplings", "method": {"name": "r²SCAN", "program": "dft", "known_error": "In our tests on 74 crystals, 83 quadrupole couplings of various elements lay typically 10% from the measured ones, and within 25% four times in five, though small ones can be far off."}, "notes": ["The gradients are for atoms at rest. Vzz is the tensor's principal value of largest size. A coupling is the size of eQVzz/h, for the isotope's tabulated quadrupole moment Q (Stone, IAEA, INDC(NDS)-0833, 2021). A site's number counts its element's sites in the structure's order.", "Spin–orbit coupling is left out, which can move the gradients at and beside Hf. In our tests it moved some heavy elements' by next to nothing, and Bi's in Bi₂Se₃ by over half."], "caution": "Some of these results are doubtful; see the notes after them.", "structure": {"cell": {"a": 3.25, "c": 22.167}, "sites": [["Sc", "1a", 0, 0, 0], ["Sc", "2g", 0, 0, 0.1999], ["Sc", "2g", 0, 0, 0.4027], ["Mg", "2h", 0.5, 0.5, 0.0999], ["Mg", "2h", 0.5, 0.5, 0.2993], ["Hf", "1d", 0.5, 0.5, 0.5]], "relaxed_in": "r²SCAN", "starting_structure": "a calculated one from the Alexandria database"}, "values": {"sites": {"Sc1": {"Vzz_1e21_V_per_m2": -0.1, "asymmetry": 0.0, "Vzz_axis": "along c", "isotope": "45Sc", "quadrupole_coupling_size_MHz": 0.552, "highest_NQR_line_MHz": 0.118}, "Sc2": {"Vzz_1e21_V_per_m2": -0.13, "asymmetry": 0.0, "Vzz_axis": "along c", "isotope": "45Sc", "quadrupole_coupling_size_MHz": 0.714, "highest_NQR_line_MHz": 0.153}, "Sc3": {"Vzz_1e21_V_per_m2": 0.3, "asymmetry": 0.0, "Vzz_axis": "along c", "isotope": "45Sc", "quadrupole_coupling_size_MHz": 1.6, "highest_NQR_line_MHz": 0.343}, "Mg1": {"Vzz_1e21_V_per_m2": -0.62, "asymmetry": 0.0, "isotope": "25Mg", "quadrupole_coupling_size_MHz": 2.98, "highest_NQR_line_MHz": 0.895}, "Mg2": {"Vzz_1e21_V_per_m2": -0.56, "asymmetry": 0.0, "isotope": "25Mg", "quadrupole_coupling_size_MHz": 2.71, "highest_NQR_line_MHz": 0.812}, "Hf": {"Vzz_1e21_V_per_m2": 9.49, "asymmetry": 0.0, "isotope": "177Hf", "quadrupole_coupling_size_MHz": 773, "highest_NQR_line_MHz": 166}}}, "ground_state": {"method": "r²SCAN", "program": "dft", "energy_above_hull_meV_per_atom": 19, "magnetic_order": "none"}, "notes_on_the_results": {"notes": ["At Sc1, a coarser mesh of k-points changes the gradient by 10%.", "At Sc2, a coarser mesh of k-points changes the gradient by 5%.", "At Mg1, Mg2 and Hf, a coarser mesh of k-points may change the gradient by up to a quarter, or by 0.04 × 10²¹ V/m² where it is small."]}, "run_times": {"this_property": ["r²SCAN single point with electric field gradients (10 atoms, 1,764 k-points): 20 s on 16 vCPUs (AMD EPYC).", "r²SCAN single point with electric field gradients (10 atoms, 784 k-points): 42 s on 4 vCPUs (AMD EPYC).", "Together these used 8.1 vCPU-minutes."]}}